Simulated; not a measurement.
{"property": "adsorption energy", "adsorbate": "MoOCl4", "adsorbate_name": "tetrachlorooxomolybdenum", "adsorbate_formula": "Cl4MoO", "surface": "bare cubic TaN(100), distorted", "series": ["Adsorption of compounds of Mo on bare cubic TaN(100), distorted, changing the ligands", "Adsorption of MoOCl4 on the bare (100) faces of cubic nitrides and carbides, changing the compound"], "definition": "The energy of the slab with one adsorbate, less those of the relaxed clean slab and the free adsorbate, so that a negative one means binding. It has no zero-point, thermal or spin–orbit term.", "method": "Plane-wave PAW DFT, with a dipole correction and Gaussian smearing of 0.2 eV, extrapolated to none. r²SCAN+rVV10 relaxed the slabs at a cutoff of 570 eV with a Γ-centred 3×3 mesh. rev-vdW-DF2 and vdW-DF2 each relaxed the lowest structure and its references again, with no search of its own (so a looser form may be lower in it) and with the slab scaled to its own lattice, at 510 eV (570 for vdW-DF2). The free adsorbate is in a box, at Γ with 0.01 eV of smearing. The DFT code's cutoffs are the middle of a smooth edge, and its single points have its search for lower electronic states. The slab's runs have no spin, and that with the adsorbate was tested for a magnetic state.", "slab": "The slab was cut from the bulk crystal, with 3 atomic layers. The lowest is held at the bulk's places. The best arrangements from annealing with the learned potential PET-MAD-S were at most 0.01 eV lower in DFT. Its cell has 48 Ta and 48 N, and one adsorbate on one side, which is 0.65 per nm².", "search": "The learned potential PET-MAD with D3 and another learned potential proposed poses from 208 starts and 48 further moves. DFT took a few steps in 12 trials, and went on to relax 3. The search was for the whole molecule, and didn't look for its reactions, whose products may lie much lower. Starts were put in contact, so a barrier may lie between the gas and a structure here.", "known_errors": "Against 5 measured energies of small molecules on RuO₂, IrO₂ and TiN, r²SCAN+rVV10 failed our check. It missed them by 0.47 eV on average (41% of their mean), mostly binding too strongly. The other methods' errors in the energies were 31% in rev-vdW-DF2, 17% in vdW-DF2 and 36% in RPBE. None of those adsorbates had Cl or Mo. Against the RPA on its own structures, on Cu, Ru, Mo and TiN, r²SCAN+rVV10 bound molecules more strongly by 0.42 eV on average (44%, in 38 cases), and atoms and radicals by 0.45 eV (12%, in 17). rev-vdW-DF2 did so by 21% and 13%. In 70 random cases, two searches that were at least as thorough as this one differed by over 0.05 eV in five (by up to 1.2 eV, or about 50%), and in a sixth only one of them found a minimum with the molecule whole. So a lower structure is missed in a few per cent or more. In 25 cases, 1.3 to 2 times the area moved the energy by 0.02 eV on average (1%), and 0.19 at most. On ten metallic faces two more held layers moved CO's and O's energies by 0.06 eV on average (2%), and by 0.13 at most. ", "notes": ["Real cubic TaN has vacancies. This perfect, thin slab distorts, which lifts one top N in four and lowers the energy by about 0.17 eV for each top Ta. That pattern is this cell's, not a measured one, and an adsorbate can change it.", "The energies here count from a higher, metastable form."], "doubts": ["Some of these results are doubtful; see the notes after them."], "adsorption_energy_eV": {"r²SCAN+rVV10": -7.55, "rev-vdW-DF2": -6.6, "vdW-DF2": null}, "why_null": {"vdW-DF2": "It didn't keep this form in that functional. It is split into Cl4Mo (bonded to the surface's N and Ta) and O (bonded to the surface's Ta). Within the adsorbate 1 Mo–O bond opened. Within the slab 1 Ta–N bond formed."}, "agreement": "The 2 functionals agree on the sign. They span 0.95 eV, or 13% of r²SCAN+rVV10's value.", "lower_product_from_another_start": {"about": "So in r²SCAN+rVV10 the whole adsorbate is at best metastable. The barrier to this wasn't calculated and may be high, and other products may lie lower.", "binding": "It is split into Cl4Mo (bonded to the surface's N and Ta) and O (bonded to the surface's Ta). Within the adsorbate 1 Mo–O bond opened.", "energy_from_the_same_zero_eV": {"r²SCAN+rVV10": -7.76, "rev-vdW-DF2": -6.81, "vdW-DF2": null}, "why_null": {"vdW-DF2": "In that functional the slab distorted far from the adsorbate, so its energy isn't that of binding alone."}}, "in_r²SCAN+rVV10": {"geometry": {"about": "A bond here is a distance within 0.4 Å of the sum of two covalent radii, or 0.3 Å with H.", "binding": "Its O is bonded to 1 Ta of the surface; its Mo is bonded to 1 N and 1 Ta of the surface; 3 of its Cl are each bonded to 1 Ta of the surface.", "bonds_to_the_surface": {"adsorbate O (which had bonds to 1 Mo) to surface Ta (which had 5 N among its neighbours)": {"ang": [1.85], "bond_index_ICOBI": [1.24]}, "adsorbate Mo (which had bonds to 4 Cl and 1 O) to surface Ta (which had 5 N among its neighbours)": {"ang": [2.74], "bond_index_ICOBI": [0.83]}, "adsorbate Cl (which had bonds to 1 Mo) to surface Ta (which had 5 N among its neighbours)": {"ang": [2.4, 2.45, 2.46], "bond_index_ICOBI": [0.65, 0.55, 0.56]}, "adsorbate Mo (which had bonds to 4 Cl and 1 O) to surface N (which had bonds to 5 Ta)": {"ang": [2.22], "bond_index_ICOBI": [0.35]}}, "height_of_its_lowest_Mo_over_the_outermost_N_ang": 1.93, "its_most_changed_bonds_free_and_adsorbed_ang": {"Mo–O": [[1.651, 2.021]], "Mo–Cl": [[2.289, 2.561], [2.289, 2.511], [2.289, 2.424], [2.289, 2.383]]}, "largest_move_in_the_slab_but_for_H_ang": {"N": 0.63}, "shortest_distance_to_its_periodic_images_ang": 8.86}, "parts_of_the_energy_eV": {"straining_the_slab": 2.5, "straining_the_adsorbate": 4.91, "joining_the_two_in_those_shapes": -14.96}, "rVV10's_term_within_the_whole_eV": -0.75, "bader_charges_e": {"net_on_the_adsorbate's_atoms": -1.95, "at_its_closest_bonds_before_and_after": {"adsorbate O (which had bonds to 1 Mo)": [-0.65, -1.01], "adsorbate Cl (which had bonds to 1 Mo)": [-0.44, -0.56], "surface Ta (which had 5 N among its neighbours)": [1.82, 2.21], "adsorbate Mo (which had bonds to 4 Cl and 1 O)": [2.39, 1.45]}}, "dipole_of_the_free_adsorbate_debye": 0.21, "work_function_clean_and_covered_eV": [3.35, 5.0], "d_band_centre_of_the_clean_site_from_the_fermi_level_eV": {"Ta": 0.56}, "vibrations": {"about": "Harmonic and unscaled. The slab is fixed but for atoms bonded to the adsorbate (unless 6.5 or more times as heavy as their partner), so some modes are partly the slab's. The zero-point change is with all of it fixed. The adsorbed list has only modes with over 12% of their kinetic energy on the adsorbate, so it may lack the Mo–N stretching against the surface, in which mostly the slab's lighter atom moves. Modes against the surface are rough, and those under 100 cm⁻¹ aren't listed.", "free_per_cm": [1054, 408, 406, 394, 307, 260, 259, 224, 175, 158, 157], "adsorbed_per_cm": [748, 463, 431, 350, 330, 306, 292, 272, 248, 238, 225, 201, 176, 168, 151, 150, 144, 139, 137, 129, 126, 117, 114, 108, 100], "change_of_zero_point_energy_on_adsorption_eV": 0.04}, "structure": {"about": "In Å, from the slab's nearest atom, with z along the outward normal.", "cell_ang": [[12.409, 0.0, 0.0], [0.0, 12.409, 0.0], [0.0, 0.0, 26.0]], "adsorbate": ["Mo -1.17 -1.44 1.79", "O 0.23 0.02 1.83", "Cl -3.05 0.21 2.01", "Cl -1.17 -1.28 4.17", "Cl -3.02 -3.20 2.06", "Cl 0.53 -3.13 2.15"], "nearest_atoms_of_the_slab": ["Ta 0.00 0.00 0.00", "N -1.65 -1.47 -0.37", "Ta 0.01 -2.94 -0.18", "Ta -3.16 0.22 -0.43", "Ta -3.12 -3.17 -0.40", "N 1.62 1.60 -0.29", "N 1.61 -1.46 -0.39", "N 1.62 -4.55 -0.34", "N -4.72 1.64 -0.20", "N -4.70 -4.57 -0.20", "N -1.46 -4.64 -0.31", "N -1.48 1.66 -0.34", "N -4.67 -1.47 -0.29", "Ta 3.27 -2.95 -0.48", "Ta 3.25 0.02 -0.49"]}}, "as_the_other_functionals_relaxed_it": {"rev-vdW-DF2": {"lattice_longer_by_percent": 0.4, "bond_from_its_O_to_Ta_ang": 1.87}}, "orbital_levels_from_the_vacuum_eV": {"about": "An empty level within 1.2 eV of the vacuum is left out.", "r²SCAN+rVV10": {"free_adsorbate": {"highest_filled": -7.88, "lowest_empty": -6.22}}}, "notes_on_the_results": {"doubts": ["It counts as whole, but has 1 Mo–O bond stretched by over 18%, and so has gone part of the way to a reaction."]}, "runs_below": "They are those on the slab with its adsorbate, and any that ran out of memory. The references' had like inputs, and are left out with their warnings. The first steps were stopped after six on purpose, which the DFT code can call a failure.", "run_times": ["run in the DFT code that needed more memory, 17 runs: 126 to 542 s each on 8 vCPUs (AMD EPYC, Intel Xeon).", "relaxations with a learned potential, and not DFT (102 atoms): 27 s on one shared H100.", "search for poses with the learned potential PET-MAD-S 1.6.0 and D3 (102 atoms): 504 s on 16 vCPUs (Intel Xeon).", "r²SCAN+rVV10 first steps from several poses in the DFT code, 4 runs (102 atoms): 814 to 2,867 s each on 16 vCPUs (AMD EPYC, Intel Xeon).", "r²SCAN+rVV10 relaxation, 3 runs (102 atoms): 791 to 1,337 s each on 16 vCPUs (Intel Xeon).", "r²SCAN+rVV10 forces at displaced structures, for vibrations, in the DFT code (102 atoms): 12,287 s on 16 vCPUs (Intel Xeon).", "r²SCAN+rVV10 single point (102 atoms): 5,281 s on 32 vCPUs (Intel Xeon).", "r²SCAN+rVV10 single point (102 atoms): 540 s on 16 vCPUs (AMD EPYC).", "rev-vdW-DF2 relaxation, 2 runs (102 atoms): 528 to 1,498 s each on 16 vCPUs (Intel Xeon).", "rev-vdW-DF2 single point, 2 runs (102 atoms): 162 to 186 s each on 16 vCPUs (Intel Xeon).", "vdW-DF2 relaxation, 2 runs (102 atoms): 673 to 1,032 s each on 16 vCPUs (Intel Xeon).", "vdW-DF2 single point, 2 runs (102 atoms): 183 to 428 s each on 16 vCPUs (AMD EPYC, Intel Xeon)."]}